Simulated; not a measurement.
{"formula": "Fe6Ge5", "space_group": "C2/m", "property": "surface energy and work function", "of": {"face": "(0 2 1)", "termination": "Ge (out of 3 Ge), with 2 Ge (out of 3 Ge) at 0.78 Å and 2 Fe at 1.01 Å beneath it as cut"}, "method": {"name": "r²SCAN on a slab", "program": "dft", "known_error": "In our r²SCAN tests on four faces of Fe and Ni, work functions were 0.25 to 1.0 eV too low, and Fe's mean surface energy matched measurement; other magnets' are untested."}, "notes": ["The slab was started in the crystal's magnetic order, and no other was tried at the face.", "The surface stress is rough: in our test on one face of a metal, it went from 0.8 to 1.9 N/m with the mesh and the thickness.", "The moments are sizes, for each element's outermost atoms, however deep those lie. Each is within a sphere whose radius is about 0.4 of its atom's shortest bond, so a change in that bond at the face changes the value by that alone.", "The cut isn't flat, but goes round some atoms.", "The cut breaks 29.0 Fe–Ge (2.44 to 2.67 Å) and 12.1 Fe–Fe (2.62 to 2.91 Å) bonds per nm², for the two new faces together.", "The slab is bare and stoichiometric. A learned potential (PET-OMat) chose its cut and starting positions, from which r²SCAN relaxed it. A reconstruction may have been missed, and no other thickness was tried.", "The remaining notes are on the crystal's structure and ground state.", "r²SCAN puts the magnetic metals Cr, Fe and Co too low in energy beside many of their compounds, so one that has been made can seem unstable, most of all where that element is among its competing phases.", "r²SCAN can give a metal moments that are too large, or that the real one lacks, and can choose the wrong order."], "structure": {"cell": {"a": 9.848, "b": 7.941, "c": 7.772, "beta": 107.58}, "sites": [["Fe", "4e", 0.25, 0.25, 0], ["Fe", "4g", 0, 0.2514, 0], ["Fe", "4i", 0.0634, 0, 0.7728], ["Fe", "4i", 0.387, 0, 0.52], ["Fe", "8j", 0.1988, 0.247, 0.3231], ["Ge", "4i", 0.1386, 0, 0.5018], ["Ge", "4i", 0.151, 0, 0.1108], ["Ge", "4i", 0.346, 0, 0.8849], ["Ge", "8j", 0.0603, 0.3024, 0.7123]], "relaxed_in": "r²SCAN", "starting_structure": "a calculated one from the Materials Project", "slab": {"atoms": 66, "thickness_A": 10.5, "surface_cell": {"a": 8.79, "b": 9.85, "gamma": 107.0}}}, "values": {"surface_energy_J_per_m2": 1.19, "work_function_eV": 4.8, "tensile_surface_stress_averaged_over_directions_N_per_m": 1.8, "outer_atoms_move_out_from_slab_middle_A": {"Ge": 0.09}, "moment_within_spheres_of_topmost_atoms_μB": {"Fe": 2.7}, "their_moment_within_spheres_in_the_crystal_μB": {"Fe": 2.51}}, "ground_state": {"method": "r²SCAN", "program": "dft", "energy_above_hull_meV_per_atom": 103, "magnetic_order": "ferromagnetic"}, "notes_on_the_results": {"notes": ["Another cut of this face gives 1.19 J/m²."]}, "run_times": {"this_property": ["The learned potential PET-OMat, first guess at the structure, which DFT may not use (22 atoms): 7 s on 4 vCPUs (Intel Xeon).", "The learned potential PET-OMat, screening and relaxations of candidate slabs, 4 runs (at most 96 atoms): from 45 s (1 face) to 5.2 min (12 faces) on 16 vCPUs, summing to 10 min.", "r²SCAN relaxation in a fixed cell, 5 runs (spin-polarised, cell with vacuum): from 4.7 min (44 atoms, 36 k-points, 7 steps) to 35 min (88 atoms, 18 k-points, 16 steps) on 16 vCPUs (AMD EPYC), summing to 71 min.", "r²SCAN relaxation in a fixed cell (88 atoms, 20 k-points, spin-polarised, cell with vacuum, 8 steps): 12 min on 32 vCPUs (AMD EPYC).", "r²SCAN single point, 9 runs (spin-polarised): from 1.7 min (22 atoms, 9×9×9 k-mesh) to 9.3 min (44 atoms, 385 k-points) on 16 vCPUs, summing to 51 min.", "r²SCAN single point, 2 runs (88 atoms, spin-polarised, cell with vacuum): 9.1 min (45 k-points) and 9.5 min (35 k-points) on 32 vCPUs (AMD EPYC).", "Together these used 52 vCPU-hours.", "These runs were for 6 cuts of its faces together."]}}